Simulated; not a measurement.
{"formula": "ScInS2", "space_group": "R-3m", "property": "orbital make-up of the electronic states", "method": {"name": "r²SCAN, with Löwdin's projections of the states", "program": "our DFT code", "known_error": "In our tests on 61 crystals, our DFT code and VASP agreed within 0.05 eV on a centre and 1 point on a share nine times in ten, but another choice of orbitals often changes a share by 10 to 60% of itself, and typically moves a centre by 0.1 eV, or by 0.3 for an early metal's d and 0.7 for a metal's p."}, "notes": ["Our DFT code projects the states on free atoms' orbitals, made orthogonal by Löwdin's method, and our own script averages over energy, so counts and shares are approximate.", "A shell's centre is the mean energy of the middle 80% of its filled states, over all its element's atoms, and its marks are the means around their 10% and 90% points. Its count includes its share of the bonds, so a formally empty shell has one too.", "Energies are from the valence-band top, and states are counted down to −17 eV. A shell may have gaps between its marks, so its centre is a mean and needn't be a level. Weight in a distant band can pull a mark far out, and the centre too.", "The shares of the highest filled and the lowest empty state are means over any states that are degenerate with them. Those within 0.3 eV can differ, since a flatter band nearby can outweigh that state.", "The rest of the states lies in shells that aren't named, such as most elements' outer s, or in no orbital, as between the atoms. Most metals' empty p shells aren't projected on, so their neighbours' counts and shares take in part of that weight.", "The d shell of Sc is wide enough to take in part of the neighbours' states, so its weight in the filled states can be too high.", "These states are calculated without spin–orbit coupling, which would split In 5p."], "caution": "The crystal's structure or ground state is in some doubt; see the notes after the results.", "structure": {"cell": {"a": 3.753, "c": 22.289}, "sites": [["Sc", "3a", 0, 0, 0], ["In", "3b", 0, 0, 0.5], ["S", "6c", 0, 0, 0.2691]], "relaxed_in": "r²SCAN", "starting_structure": "a calculated one from the Alexandria database"}, "values": {"filled_shells": {"Sc 3d": {"electrons_per_atom": 1.6, "centre_eV": null, "lower_mark_eV": null, "upper_mark_eV": -1.7}, "In 5s": {"electrons_per_atom": 1.8, "centre_eV": -3.7, "lower_mark_eV": -6.4, "upper_mark_eV": -1.3}, "In 5p": {"electrons_per_atom": 1.0, "centre_eV": null, "lower_mark_eV": null, "upper_mark_eV": -2.9}, "S 3p": {"electrons_per_atom": 4.8, "centre_eV": -3.44, "lower_mark_eV": -5.2, "upper_mark_eV": -1.8}}, "shares_within_0.3_eV_of_the_valence_band_top_percent": {"S 3p": 70, "In 5s": 24, "Sc 3d": 2, "the rest": 3}, "shares_within_0.3_eV_of_the_conduction_band_bottom_percent": {"In 5p": 53, "Sc 3d": 23, "S 3p": 12, "In 5s": 1, "the rest": 11}, "shares_of_the_highest_filled_state_percent": {"S 3p": 73, "In 5s": 25, "the rest": 2}, "shares_of_the_lowest_empty_state_percent": {"In 5p": 68, "S 3p": 19, "the rest": 12}}, "ground_state": {"method": "r²SCAN", "program": "our DFT code", "energy_above_hull_meV_per_atom": 49, "magnetic_order": "none"}, "notes_on_the_results": {"notes": ["Part of Sc 3d lies far down, among the s bands, which pull its lower mark down to −10.3 eV, and can pull its centre too, which comes out at −3.74 eV, so neither is given as a value.", "Part of In 5p lies far down, among the s bands, which pull its lower mark down to −13.3 eV, and can pull its centre too, which comes out at −5.88 eV, so neither is given as a value.", "The remaining notes are on the crystal's structure and ground state.", "Another structure of this formula, one built by analogy with a form of TlScS₂, in space group P6_3/mmc, lies 7 meV per atom below the crystal.", "At its size, the gap in r²SCAN is typically 20 to 40% too narrow, by our tests, and can be under half the real one."]}, "run_times": {"this_property": ["Our DFT code, r²SCAN single point with density of states (4 atoms, 9×9×9 k-mesh, 17×17×17 k-mesh for the density of states): 7 s on 16 vCPUs (AMD EPYC)."]}}